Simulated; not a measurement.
{"formula": "Ga3AlAs4", "space_group": "P-43m", "property": "Seebeck coefficient against doping and temperature", "of": {"carriers": "holes"}, "method": {"name": "Boltzmann equation at a constant relaxation time, on r²SCAN's bands with spin–orbit coupling", "program": "The DFT code and BoltzTraP2 26.3.1"}, "notes": ["BoltzTraP2 interpolated the bands from 132 k-points that symmetry leaves distinct, and misses further points near the edges by about 1 meV.", "Each mass is that of one parabolic band with as many holes and the same conductivity or Seebeck coefficient.", "While one sign of carrier conducts, the coefficient depends on how the relaxation time changes with energy, and not on its length. The second set of values has scattering in proportion to the density of states, which in doped crystals missed measurements by more, nearly always falling short, and sometimes had the wrong sign.", "Doping only moves the Fermi level in the static crystal's bands, which is crude at 10²¹ per cm³. Phonon drag and polarons are left out, and whether the crystal can be so doped or so heated isn't calculated.", "The remaining notes are on the crystal's structure and ground state.", "The gap in r²SCAN is typically 20 to 30% too narrow, by our tests."], "caution": "Some of these results are doubtful; see the notes after them.", "structure": {"cell": {"a": 5.671}, "sites": [["Ga", "3c", 0, 0.5, 0.5], ["Al", "1a", 0, 0, 0], ["As", "4e", 0.2498, 0.2498, 0.2498]], "relaxed_in": "r²SCAN", "starting_structure": "an ordered model of a disordered alloy, made by putting other elements into a structure from the Materials Project or the Crystallography Open Database and relaxing it with the learned potential PET-OMat"}, "values": {"net_doping_per_cm3": [1e+18, 1e+19, 1e+20, 1e+21], "seebeck_coefficient_microvolt_per_K": {"300 K": [454, 262, 110, 42], "600 K": [569, 373, 195, 79], "900 K": [641, 445, 257, 113]}, "seebeck_coefficient_with_scattering_by_density_of_states_microvolt_per_K": {"300 K": [387, 199, 59, 21], "600 K": [489, 294, 123, 41], "900 K": [542, 358, 176, 62]}, "conductivity_over_relaxation_time_1e18_per_ohm_m_s": {"300 K": [0.062, 0.61, 5.7, 51], "600 K": [0.057, 0.57, 5.5, 51], "900 K": [0.055, 0.55, 5.4, 51]}, "undoped_seebeck_coefficient_microvolt_per_K": {"600 K": -625, "900 K": -381}, "undoped_seebeck_coefficient_with_scattering_by_density_of_states_microvolt_per_K": {"600 K": -967, "900 K": -632}, "undoped_conductivity_over_relaxation_time_1e18_per_ohm_m_s": {"600 K": 3.4e-05, "900 K": 0.0035}, "undoped_carriers_of_each_sign_per_cm3": {"600 K": 130000000000000.0, "900 K": 1.7e+16}, "fermi_level_below_the_valence_band_top_eV": {"300 K": [-0.07, 0.0, 0.09, 0.34], "600 K": [-0.2, -0.08, 0.06, 0.33], "900 K": [-0.36, -0.18, 0.02, 0.32]}, "conductivity_mass_in_electron_masses": {"300 K": [0.45, 0.46, 0.49, 0.55], "600 K": [0.49, 0.49, 0.51, 0.55], "900 K": [0.51, 0.52, 0.52, 0.55]}, "seebeck_mass_in_electron_masses": {"300 K": [0.74, 0.75, 0.87, 1.4], "600 K": [0.9, 0.91, 0.99, 1.4], "900 K": [1.1, 1.1, 1.1, 1.4]}, "highest_power_factor_over_relaxation_time_1e10_W_per_m_K2_s": {"300 K": 8.9, "600 K": 32, "900 K": 65}, "doping_at_that_power_factor_per_cm3": {"300 K": 1e+21, "600 K": 1e+21, "900 K": 1e+21}, "seebeck_coefficient_at_that_power_factor_microvolt_per_K": {"300 K": 42, "600 K": 79, "900 K": 113}, "with_a_coefficient_of_at_least_100_microvolt_per_K": {"highest_power_factor_over_relaxation_time_1e10_W_per_m_K2_s": {"300 K": 7.1, "600 K": 31}, "doping_at_that_power_factor_per_cm3": {"300 K": 1e+20, "600 K": 6e+20}, "seebeck_coefficient_at_that_power_factor_microvolt_per_K": {"300 K": 102, "600 K": 100}}, "gap_of_these_bands_eV": 1.2}, "ground_state": {"method": "r²SCAN", "program": "dft", "energy_above_hull_meV_per_atom": 3, "magnetic_order": "none"}, "notes_on_the_results": {"notes": ["The bands have a gap of 1.20 eV, against a gap of 1.30 eV without spin–orbit coupling.", "Within 0.3 eV of their top, the valence bands have maxima at Γ (one valley, shared by 2 bands).", "The undoped values hang on the gap, and the coefficient above all on the assumption that electrons and holes have the same relaxation time. At 600 and 900 K they hold only for a perfect crystal, since a real one's defects can outnumber so few carriers. At 600 K the coefficient can be tens of μV/K off, since the sums count no state over 18 kT from the Fermi level. At 300 K the gap is too wide for the sums to give them.", "The highest power factor is sought among the dopings of 10¹⁷ to 10²¹ per cm³ that give the coefficient the carriers' own sign, and leave the Fermi level within 0.5 eV of the gap. At 300, 600 and 900 K it is still rising at one of those limits. At 300 and 600 K its coefficient is under 100 μV/K in size, so the carriers' own conduction of heat would leave a poor thermoelectric."], "on_the_method": {"known_error": "In our only tests with gaps over 1 eV in r²SCAN, on three oxides and TiCoSb, whose gaps reach 2.2 eV, it fell short of all 14 measured coefficients, typically by a third."}}, "run_times": {"this_property": ["r²SCAN+SOC single point with band energies, 2 runs (8 atoms, 54 k-points): 20 s (bands at 10 k-points) and 27 s (bands at 19 k-points) on 4 vCPUs.", "r²SCAN+SOC single point with band energies, 2 runs (8 atoms, 54 k-points): 18 s (bands at 64 k-points) and 22 s (bands at 71 k-points) on 16 vCPUs (AMD EPYC).", "BoltzTraP2, band interpolation and Boltzmann transport (8 atoms, 20 bands, 132 irreducible k-points): 10 s on 4 vCPUs (AMD EPYC).", "BoltzTraP2, band interpolation and search for valleys (8 atoms, 20 bands, 132 irreducible k-points): 11 s on 4 vCPUs (AMD EPYC).", "Together these used 15 vCPU-minutes."]}}